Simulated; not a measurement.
{"defect": "a dangling bond on Si, backed by two O and one Ge", "passivant": "Cl", "place": "1.1 Å into the amorphous SiO₂ from interface 2, Ge(001) under SiO₂", "stack": "SiO₂ on Ge(001)", "series": ["one dangling bond's passivants (at H101, a dangling bond on Si, backed by two O and one Ge) in a stack of SiO₂ on Ge(001), by the passivant", "Cl on the dangling bonds in a stack of SiO₂ on Ge(001)"], "model": "The clean cell has 201 atoms and is 11.4 × 11.4 Å in the plane. It repeats 17 Å of Ge and 12 Å of amorphous SiO₂, with no vacuum. In the plane the Ge has r²SCAN's lattice constant (a = 5.677 Å). The film is one small, fully bonded network of about 2.2 g/cm³, which stands in for the glass. The channel's atoms with one, two and three bonds to O number 2, 5 and 0 at interface 1, and 2, 6 and 0 at interface 2. The cell is one of 48 networks that were annealed by switching bonds under a model of springs, with four H atoms on chosen sorts of site. The learned potential PET-MAD relaxed the lowest, and r²SCAN chose among eight for a low energy, a clean gap, a small field in the channel and a usual density. The cell was aged until 47 anneals and pushes with PET-MAD proposed nothing that r²SCAN put 0.01 eV lower. r²SCAN then relaxed its atoms and its period. A real interface has many local structures, and this is only one.", "method": "Plane-wave PAW DFT in our DFT code, with waves that fade out about a cutoff of 510 eV and end at 561, the one k-point (¼, ¼, ¼) and 0.01 eV of Gaussian smearing. The meta-GGA r²SCAN and the screened hybrid HSE06 each relaxed all the atoms, at a fixed lattice. The learned potential PET-MAD, which knows no charge, relaxed 12 starts of the bare defect and 40 with the passivant, and proposed their forms. Rough neutral single points, and then the relaxed states' orbitals, suggested which charges could be stable with the Fermi level between about -1.6 and 2.5 eV on HSE06's scale below. No charge past ±4 was tried, nor past ±2 in a cell that differs from the clean one only by an O atom or an added H. r²SCAN relaxed the likeliest forms, and any that were built by rule, with the charge +1, 0 or −1 when bare and 0 with the passivant. In each charge that the passivated one held, it also relaxed any new form among the lowest two that another learned potential found from those forms and 32 or more distortions. For the passivated defect that search had two rounds, whose starts and forms are counted together, repeats included. The second had more and other distortions, and handed up to twice as many forms to r²SCAN. HSE06 relaxed the lowest of them, and further starts. Each charge's lowest state was then solved again with a free spin and a search for lower electronic states. A charge counts only if it stays at the defect, and its periodic images are removed by this study's own solution of Komsa and Pasquarello's model for layered dielectrics. The single points are only of the charges that HSE06 holds. So small a cell can't show a shallow level. A layer's band edges are calculated apart, in the same functional on a k-mesh, and lined up by the potential at its inner atoms. They are the bulk material's, and lack a thin layer's confinement, though a monolayer's are those of the lone sheet. A crystal's have r²SCAN's shift from spin–orbit coupling, which nothing else has, and a glass's lie in the tails of its bands. No energy has vibrations or temperature.", "known_errors": "Against 10 measured activation energies of H₂'s reaction with dangling bonds and of the H's loss, with zero-point terms, HSE06 was 0.35 eV off on average (16% of their size). That missed our marks, but beat predicting no change between like cases. The others' mean misses were: HISS 0.36 eV (17%), r²SCAN 0.39 eV (18%). At the Si and Ge of a channel, its barriers counted from H₂ in the gas were on average 0.33 eV too low (21%), and its energies to free an H atom 0.48 eV too high (18%). Some of the measured barriers count from H₂ dissolved in the oxide, which could move that first error by 0.1 eV (6%) either way. Those are all in Si, SiGe, SiC or SiO₂, and no other material's, passivant's or step's energy was checked. r²SCAN's anharmonic X–H stretches were on average 2.6% from 12 measured ones, some of them on free surfaces. That failed our check, as it did no better between like cases than predicting no change. Against 10 measured levels of dangling bonds at Si and SiC under SiO₂, HSE06 was 0.58 eV off on average (28% of the gap). That failed our check, as it did no better between like cases than predicting no change. On Si its +1/0 levels were on average 0.31 eV too low (28%), and its 0/−1 levels 0.13 eV too high (12%). On SiC those of a C adatom over a second-layer C, which may not be the measured centre, were 2.01 eV too high (62%). Against 46 measured levels of main-group defects in bulk crystals, placed in the middle of such stacks' channels, HSE06 gave a value for 43, and was 0.13 eV off on average (7% of the gap). That missed our marks, but beat predicting no change between like cases. Against 24 measured levels of transition metals placed likewise, HSE06 was 0.18 eV off on average (13% of the gap). That passed our check. Against 9 measured levels in insulators, which are less surely assigned, HSE06 gave a value for 7, and was 0.54 eV off on average (8% of the insulator's calculated gap), mostly too low. That missed our marks, but beat predicting no change between like cases. Against 36 measured valence offsets at insulators, HSE06 was 0.73 eV off on average (36% of their size), mostly too low. That missed our marks, but beat predicting no change between like cases. HSE06's isotropic hyperfine couplings were a median of 22% from 9 measured ones. That missed our marks, but beat predicting no change between like cases. A 4×4 k-mesh moved r²SCAN's formation energies of seven defects by up to 0.03 eV (about 1%) in a stack on Si that is 12 Å wide, and a Si vacancy's by 0.18 eV (about 5%) in one of 11 Å. The search for forms had one round unless the method says two, and it can miss a lower one, above all in a glass. After one round, a harder search put some charge over 0.1 eV lower in r²SCAN in 18 of 70 random defects, by 0.55 eV on average (19% of those formation energies) and up to 1.3. After two, a third round did so in 8 of 50 others, by 0.47 eV on average (23% of those formation energies) and up to 1.0. A state with fewer than two unpaired electrons had our DFT code's light search for lower electronic states, and its standard one lowered none of 180 such states. In 139 defects, VASP's r²SCAN levels on the same structures differed by 0.02 eV on average (0.8% of the first layer's HSE06 gap). In 73 cases drawn at random, a wider search from another seed found a passivated form over 0.1 eV lower in r²SCAN for 21, by up to 3.44 eV (74% of its binding energy). In 69 cases, VASP's r²SCAN binding energy on the same structures differed by 0.03 eV on average (0.5%).", "notes": ["The stack was built round an H atom at this site, so a larger passivant may have less room than one that was there as the insulator grew.", "In each charge the search preferred forms in which the passivant stays as a cap on that atom. One with other bonds can be lower.", "Bare: In r²SCAN charge 0 lies 0.57 eV lower, by its relaxation alone, once the defect has moved to a site nearby, which isn't counted here.", "Bare: The defect may have further levels in its own layer's wider gap, since a charge whose orbital lies in the bands of Ge can't be kept on it here.", "Bare: At a level outside the gap of Ge, one of the two charges would in time give its carrier to those bands. It stays at the defect here, since this thin cell's gap is wider or its own atoms hold it.", "With the passivant: No other charge was run, as no form had an orbital at the defect that could take one in that range. This cell can't show a shallow level.", "With the passivant: The defect may have further levels in its own layer's wider gap, since a charge whose orbital lies in the bands of Ge can't be kept on it here."], "conventions": "Edges, levels and orbitals count from each functional's own valence edge of Ge, where that layer comes nearest to the bare defect. A built-in field makes that edge vary with depth, which moves any energy that changes the charge. A binding energy is what it takes to remove the passivant, and a reaction energy is negative where passivation gives energy off. An energy at an edge or at mid-gap has the Fermi level there in Ge, and each defect in its lowest held charge. Atoms keep their numbers in the clean stack, added ones follow those, and z runs across the layers. Each near atom is at its periodic image nearest the defect, so a bond may cross the cell's edge. An IAO charge is an atom's charge in our DFT code's intrinsic atomic orbitals.", "band_edges_eV": {"HSE06": {"Ge": {"valence": 0.0, "conduction": 0.67}, "amorphous SiO₂": {"valence": -3.73, "conduction": 3.74}}, "HISS": {"Ge": {"valence": 0.0, "conduction": 0.93}, "amorphous SiO₂": {"valence": -4.24, "conduction": 4.3}}, "TASK": {"Ge": {"valence": 0.0, "conduction": 0.73}, "amorphous SiO₂": {"valence": -3.37, "conduction": 5.12}}, "r²SCAN": {"Ge": {"valence": 0.0, "conduction": 0.26}, "amorphous SiO₂": {"valence": -3.05, "conduction": 3.31}}, "G₀W₀ from HSE06, in the bulk crystal, on HSE06's scale, with no like correction to the defect's levels": {"known_error": "G₀W₀'s edges aren't shown to be better than the hybrids'.", "Ge": {"valence": -0.51, "conduction": 0.27}}}, "binding_energy_eV": {"against a free Cl atom": {"with both in charge 0": {"HSE06": 4.27, "HISS": 4.41, "r²SCAN": 4.44}, "at the valence edge": {"HSE06": 3.05, "HISS": 3.07, "r²SCAN": 3.44}, "at mid-gap": {"HSE06": 3.39, "HISS": 3.53, "r²SCAN": 3.57}, "at the conduction edge": {"HSE06": 3.72, "HISS": 4.0, "r²SCAN": 3.7}}}, "reaction_energy_at_mid-gap_eV": {"exchanging atoms with Cl₂ molecules": {"HSE06": -2.08, "HISS": -2.33, "r²SCAN": -2.28}, "from HCl, giving off 1/2 H₂": {"HSE06": -1.1, "HISS": -1.31, "r²SCAN": -1.31}}, "effect on the gap of Ge": {"bare, it has the charge +1 across the gap, as a fixed charge or an ionised donor; with the passivant, it is neutral across the gap": ["HSE06", "HISS", "r²SCAN"]}, "lowest_held_charges_as_the_Fermi_level_rises_through_that_gap": {"bare": {"HSE06": ["+1"], "HISS": ["+1"], "TASK": ["+1"], "r²SCAN": ["+1"]}, "passivated": {"HSE06": ["0"], "HISS": ["0"], "r²SCAN": ["0"]}}, "charge_transition_levels_eV": {"bare": {"+1/0, which are never the lowest together in HSE06": {"HSE06": 1.22, "HISS": 1.34, "TASK": 0.78, "r²SCAN": 1.0}, "+1/−1": {"HSE06": 1.07, "HISS": 1.33, "TASK": 0.87, "r²SCAN": 0.82}, "0/−1, which are never the lowest together in HSE06": {"HSE06": 0.93, "HISS": 1.31, "TASK": 0.96, "r²SCAN": 0.65}}, "passivated": "No deep level was found."}, "agreement_of_the_functionals": {"spread_of_the_binding_energy_at_mid-gap": "0.18 eV, or 5% of HSE06's binding energy", "all_give_the_reaction_with_the_elements_one_sign": true, "all_give_one_effect_on_the_gap": true}, "bare_at_mid-gap_in_HSE06": [{"charge": "+1", "net_spin_moment_mu_B": 0, "atoms": [{"atom": "Si100", "bonds_angstrom": {"O140": 1.586, "O150": 1.588, "O184": 1.746, "Ge8": 2.431}, "bond_angles_degrees": [99.1, 106.1, 107.6, 111.7, 112.1, 120.2], "iao_charge": 1.46, "iao_charge_in_the_clean_stack": 1.19}], "new_bonds_angstrom": {"Si100–O184": 1.75}, "largest_move_of_a_host_atom_angstrom": {"within 5 Å": 1.55, "beyond": 0.2}, "included_correction_for_periodic_images_eV": 0.04}], "passivated_in_HSE06": [{"charge": "0", "net_spin_moment_mu_B": 0, "atoms": [{"atom": "Cl202", "bonds_angstrom": {"Si100": 2.031}, "iao_charge": -0.27}, {"atom": "Si100", "bonds_angstrom": {"O150": 1.586, "O140": 1.612, "Cl202": 2.031, "Ge8": 2.338}, "bond_angles_degrees": [96.4, 100.4, 110.5, 111.2, 112.9, 123.9], "iao_charge": 1.3, "iao_charge_in_the_clean_stack": 1.19}], "new_bonds_angstrom": {"Si100–Cl202": 2.03}, "largest_move_of_a_host_atom_angstrom": {"within 5 Å": 0.26, "beyond": 0.12}, "included_correction_for_periodic_images_eV": 0.0, "near_atoms_angstrom": {"Cl202": [0.77, -0.45, -0.48], "Si100": [-0.77, 0.45, 0.48], "O150": [-1.48, -0.56, 1.47], "O140": [-1.79, 1.14, -0.56], "Ge8": [0.4, 1.63, 2.13], "Si113": [-2.2, 1.07, -2.13], "O192": [-1.79, -0.36, -2.7], "O145": [1.4, 2.86, 1.29], "O183": [-1.16, -3.27, -0.28], "O133": [1.49, -1.73, -2.87], "Ge7": [-2.56, -1.72, 2.24], "O185": [2.86, 2.41, -1.05], "O155": [1.93, -2.88, 1.81], "O132": [3.49, 1.36, 1.24], "O188": [2.69, 0.64, -3.0], "Si106": [3.68, 1.33, -1.93], "O190": [4.26, 0.16, -0.97], "Si130": [0.63, -3.07, -3.07], "Si111": [2.48, -0.78, -3.71]}}], "run_times": ["r²SCAN relaxation in our DFT code, 8 runs (200 to 201 atoms): 65 to 1,489 s each on 16 vCPUs (AMD EPYC, AMD EPYC 9755, AMD EPYC 9R45, Intel Xeon 6975P-C).", "search of the defect's forms with the learned potential PET-MAD, 3 runs (200 to 201 atoms): 126 to 297 s each on 16 vCPUs (AMD EPYC).", "r²SCAN single point with a search for lower states in our DFT code, 5 runs (200 to 201 atoms): 143 to 896 s each on 16 vCPUs (AMD EPYC, AMD EPYC 9755, Intel Xeon).", "r²SCAN rough single points on the proposed forms in our DFT code, 3 runs (200 to 201 atoms): 118 to 192 s each on 16 vCPUs (Intel Xeon).", "HSE06 relaxation in our DFT code, 4 runs (200 to 201 atoms): 404 to 1,125 s each on 16 vCPUs (AMD EPYC, Intel Xeon, Intel Xeon 6975P-C).", "HSE06 single point with a search for lower states in our DFT code (201 atoms): 45 s on one H200.", "HSE06 relaxation in our DFT code (200 atoms): 676 s on 32 vCPUs (Intel Xeon).", "HSE06 single point with a search for lower states in our DFT code, 3 runs (200 atoms): 40 to 55 s each on one H100.", "HISS single point with a search for lower states in our DFT code, 3 runs (200 atoms): 54 to 61 s each on one H100.", "HISS single point with a search for lower states in our DFT code (201 atoms): 64 s on one H200.", "TASK single point with a search for lower states in our DFT code, 2 runs (200 atoms): 15 to 17 s each on one H100.", "TASK single point with a search for lower states in our DFT code, 2 runs (200 to 201 atoms): 155 to 654 s each on 16 vCPUs (AMD EPYC, Intel Xeon).", "relaxations with a learned potential, and not DFT, 2 runs (201 atoms): 4 to 6 s each on one shared H100.", "HSE06 single point with a search for lower states in our DFT code (201 atoms): 1,033 s on 32 vCPUs (Intel Xeon).", "HISS single point with a search for lower states in our DFT code (201 atoms): 1,350 s on 32 vCPUs (AMD EPYC)."]}